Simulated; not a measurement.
{"series": "Short-range repulsion between F and another atom", "what_changes": "the other atom's element", "about": "These values are gathered from the members' own records, and the series may have further members that aren't given here. A pair of members is compared in the methods that have both. The methods disagree on it if two put it in opposite orders, each by more than any stated margin, and it's otherwise too close to tell if one is within that margin. Signs are counted likewise. A percentage is null where the mean size is within the margin. Agreement between methods doesn't show that they're right.", "quantities": [{"quantity": "the closest approach at 10 eV, in Å", "methods_and_checks": [{"for": ["H", "He", "Li", "Be", "B", "C", "O", "F", "Ne", "Na", "Mg", "Al", "Si", "S", "Cl", "Ar", "K", "Ca", "Sc", "Ti", "V", "Cr", "Mn", "Fe", "Co", "Ni", "Cu", "Zn", "Ga", "Ge", "As", "Se", "Br", "Kr", "Rb", "Sr", "Y", "Zr", "Nb", "Mo", "Ru", "Rh", "Cd", "In", "Sn", "Sb", "Te", "I", "Xe", "Cs", "Ba", "La", "Lu", "Hf", "Ta", "W", "Re", "Os", "Ir", "Pt", "Au", "Hg", "Tl", "Pb", "Bi"], "about": "All-electron calculations in PySCF, spin-unrestricted, with scalar relativity (spin-free X2C), Gaussian nuclei, density fitting and no spin–orbit coupling. The basis is Dyall's uncontracted all-electron triple-zeta one, to which we added even-tempered diffuse functions, and d and f functions in its gaps. It has no counterpoise correction. Of the functionals, r²SCAN is the main one, and only ωB97M-V has a term for dispersion. At each distance r²SCAN searched the spins and the numbers of filled σ, π, δ and φ orbitals, in the like double-zeta basis, with real orbitals and the symmetry C2v. It moved one electron at a time, tried the neighbouring distances' configurations and orbitals, and tried opposite spins on the two atoms. The other methods ranked up to twelve of its configurations within 2 eV of its lowest, in that basis. Its own lowest few and each of theirs were then run in the triple-zeta basis, where each method gives its lowest. They all start from r²SCAN's orbitals, so they can miss a state that it puts higher or lacks, as where Hartree–Fock would part the two spins further, or slide into another of the same symmetry. No solution's stability was tested, so one may be a saddle point, and too high. For each free atom, up to eight within 2 eV were run in every method. A d-block atom was also run from every high-spin filling of its s and d orbitals, and of their hybrids. Under about 100 eV, Hartree–Fock then made a like search of its own for the pair, and gives the lower of its two results. MP2 and CCSD(T) weren't run on that search's states. The turning point of a head-on collision with that energy in the centre-of-mass frame, by interpolating each method's energies. MP2 and CCSD(T) freeze the inner shells of heavy pairs. Hartree–Fock has no correlation, so it's also tallied apart. Pairs of noble gases missed our check against 26 curves of 14 pairs, which were fitted to the scattering of fast beams between 1954 and 1974, and mostly come from one review (Leonas, Sov. Phys. Usp. 15, 266 (1973)). At the middles of those curves, from 0.4 to 78 eV, r²SCAN's closest approach is off by a mean 5.4% (the mark was 5%, the signed mean is +3.7% and the worst 13%), CCSD(T)'s by 5.4% and the ZBL formula's by 9.7%. In its changes between pairs, of a mean 0.61 Å, r²SCAN is off by 21% (the mark was a third), with the right sign in 219 of the 222 over 0.1 Å. Other pairs are unchecked."}, {"for": ["Tc"], "about": "All-electron calculations in PySCF, spin-unrestricted, with scalar relativity (spin-free X2C), Gaussian nuclei, density fitting and no spin–orbit coupling. The basis is Dyall's uncontracted all-electron triple-zeta one, to which we added even-tempered diffuse functions, and d and f functions in its gaps. It has no counterpoise correction. Of the functionals, r²SCAN is the main one, and only ωB97M-V has a term for dispersion. At each distance r²SCAN searched the spins and the numbers of filled σ, π, δ and φ orbitals, in the like double-zeta basis, with real orbitals and the symmetry C2v. It moved one electron at a time, tried the neighbouring distances' configurations and orbitals, and tried opposite spins on the two atoms. The other methods ranked up to twelve of its configurations within 2 eV of its lowest, in that basis. Its own lowest few and each of theirs were then run in the triple-zeta basis, where each method gives its lowest. They all start from r²SCAN's orbitals, so they can miss a state that it puts higher or lacks, as where Hartree–Fock would part the two spins further, or slide into another of the same symmetry. No solution's stability was tested, so one may be a saddle point, and too high. For each free atom, up to eight within 2 eV were run in every method. A d-block atom was also run from every high-spin filling of its s and d orbitals, and of their hybrids. Under about 100 eV, Hartree–Fock then made a like search of its own for the pair, and gives the lower of its two results. MP2 and CCSD(T) weren't run on that search's states. Since r²SCAN doesn't keep Tc's d⁵s², every method, with MP2 and CCSD(T), was also run under about 15 eV from the free atoms' Hartree–Fock orbitals, with Tc in that state and any spins opposed, and gives its lowest result. The turning point of a head-on collision with that energy in the centre-of-mass frame, by interpolating each method's energies. MP2 and CCSD(T) freeze the inner shells of heavy pairs. Hartree–Fock has no correlation, so it's also tallied apart. Pairs of noble gases missed our check against 26 curves of 14 pairs, which were fitted to the scattering of fast beams between 1954 and 1974, and mostly come from one review (Leonas, Sov. Phys. Usp. 15, 266 (1973)). At the middles of those curves, from 0.4 to 78 eV, r²SCAN's closest approach is off by a mean 5.4% (the mark was 5%, the signed mean is +3.7% and the worst 13%), CCSD(T)'s by 5.4% and the ZBL formula's by 9.7%. In its changes between pairs, of a mean 0.61 Å, r²SCAN is off by 21% (the mark was a third), with the right sign in 219 of the 222 over 0.1 Å. Other pairs are unchecked."}], "members": [{"member": "H", "r²SCAN": 0.519, "LDA": 0.515, "PBE0": 0.519, "ωB97M-V": 0.519, "Hartree–Fock": 0.529, "MP2": 0.517, "CCSD(T)": 0.519}, {"member": "He", "r²SCAN": 0.832, "LDA": 0.795, "PBE0": 0.831, "ωB97M-V": 0.836, "Hartree–Fock": 0.878, "MP2": 0.841, "CCSD(T)": 0.845}, {"member": "Li", "r²SCAN": 0.88, "LDA": 0.861, "PBE0": 0.88, "ωB97M-V": 0.879, "Hartree–Fock": 0.907, "MP2": 0.878, "CCSD(T)": 0.881}, {"member": "Be", "r²SCAN": 0.848, "LDA": 0.837, "PBE0": 0.849, "ωB97M-V": 0.851, "Hartree–Fock": 0.86, "MP2": 0.847, "CCSD(T)": 0.853}, {"member": "B", "r²SCAN": 0.809, "LDA": 0.797, "PBE0": 0.808, "ωB97M-V": 0.808, "Hartree–Fock": 0.821, "MP2": 0.807, "CCSD(T)": 0.811}, {"member": "C", "r²SCAN": 0.826, "LDA": 0.812, "PBE0": 0.826, "ωB97M-V": 0.826, "Hartree–Fock": 0.844, "MP2": 0.827, "CCSD(T)": 0.83}, {"member": "O", "r²SCAN": 0.898, "LDA": 0.876, "PBE0": 0.896, "ωB97M-V": 0.898, "Hartree–Fock": 0.927, "MP2": 0.898, "CCSD(T)": 0.902}, {"member": "F", "r²SCAN": 0.939, "LDA": 0.914, "PBE0": 0.935, "ωB97M-V": 0.938, "Hartree–Fock": 0.964, "MP2": 0.935, "CCSD(T)": 0.94}, {"member": "Ne", "r²SCAN": 1.187, "LDA": 1.163, "PBE0": 1.188, "ωB97M-V": 1.191, "Hartree–Fock": 1.215, "MP2": 1.194, "CCSD(T)": 1.195}, {"member": "Na", "r²SCAN": 1.171, "LDA": 1.15, "PBE0": 1.172, "ωB97M-V": 1.17, "Hartree–Fock": 1.203, "MP2": 1.168, "CCSD(T)": 1.171}, {"member": "Mg", "r²SCAN": 1.133, "LDA": 1.121, "PBE0": 1.135, "ωB97M-V": 1.138, "Hartree–Fock": 1.149, "MP2": 1.131, "CCSD(T)": 1.136}, {"member": "Al", "r²SCAN": 1.079, "LDA": 1.065, "PBE0": 1.079, "ωB97M-V": 1.078, "Hartree–Fock": 1.093, "MP2": 1.074, "CCSD(T)": 1.077}, {"member": "Si", "r²SCAN": 1.063, "LDA": 1.05, "PBE0": 1.063, "ωB97M-V": 1.063, "Hartree–Fock": 1.077, "MP2": 1.061, "CCSD(T)": 1.063}, {"member": "S", "r²SCAN": 1.076, "LDA": 1.059, "PBE0": 1.076, "ωB97M-V": 1.076, "Hartree–Fock": 1.095, "MP2": 1.075, "CCSD(T)": 1.078}, {"member": "Cl", "r²SCAN": 1.099, "LDA": 1.079, "PBE0": 1.098, "ωB97M-V": 1.098, "Hartree–Fock": 1.121, "MP2": 1.096, "CCSD(T)": 1.1}, {"member": "Ar", "r²SCAN": 1.265, "LDA": 1.225, "PBE0": 1.263, "ωB97M-V": 1.27, "Hartree–Fock": 1.321, "MP2": 1.269, "CCSD(T)": 1.275}, {"member": "K", "r²SCAN": 1.248, "LDA": 1.215, "PBE0": 1.248, "ωB97M-V": 1.249, "Hartree–Fock": 1.311, "MP2": 1.252, "CCSD(T)": 1.259}, {"member": "Ca", "r²SCAN": 1.199, "LDA": 1.177, "PBE0": 1.202, "ωB97M-V": 1.209, "Hartree–Fock": 1.246, "MP2": 1.21, "CCSD(T)": 1.217}, {"member": "Sc", "r²SCAN": 1.161, "LDA": 1.135, "PBE0": 1.16, "ωB97M-V": 1.163, "Hartree–Fock": 1.2, "MP2": 1.159, "CCSD(T)": 1.166}, {"member": "Ti", "r²SCAN": 1.151, "LDA": 1.123, "PBE0": 1.148, "ωB97M-V": 1.152, "Hartree–Fock": 1.194, "MP2": 1.148, "CCSD(T)": 1.154}, {"member": "V", "r²SCAN": 1.148, "LDA": 1.119, "PBE0": 1.146, "ωB97M-V": 1.145, "Hartree–Fock": 1.195, "MP2": 1.141, "CCSD(T)": 1.147}, {"member": "Cr", "r²SCAN": 1.165, "LDA": 1.142, "PBE0": 1.169, "ωB97M-V": 1.168, "Hartree–Fock": 1.211, "MP2": 1.167, "CCSD(T)": 1.171}, {"member": "Mn", "r²SCAN": 1.165, "LDA": 1.14, "PBE0": 1.17, "ωB97M-V": 1.173, "Hartree–Fock": 1.226, "MP2": 1.174, "CCSD(T)": 1.179}, {"member": "Fe", "r²SCAN": 1.144, "LDA": 1.122, "PBE0": 1.151, "ωB97M-V": 1.153, "Hartree–Fock": 1.207, "MP2": 1.153, "CCSD(T)": 1.158}, {"member": "Co", "r²SCAN": 1.138, "LDA": 1.111, "PBE0": 1.144, "ωB97M-V": 1.149, "Hartree–Fock": 1.21, "MP2": 1.143, "CCSD(T)": 1.149}, {"member": "Ni", "r²SCAN": 1.14, "LDA": 1.117, "PBE0": 1.144, "ωB97M-V": 1.146, "Hartree–Fock": 1.203, "MP2": 1.146, "CCSD(T)": 1.147}, {"member": "Cu", "r²SCAN": 1.147, "LDA": 1.13, "PBE0": 1.153, "ωB97M-V": 1.153, "Hartree–Fock": 1.187, "MP2": 1.151, "CCSD(T)": 1.154}, {"member": "Zn", "r²SCAN": 1.185, "LDA": 1.17, "PBE0": 1.19, "ωB97M-V": 1.192, "Hartree–Fock": 1.211, "MP2": 1.184, "CCSD(T)": 1.192}, {"member": "Ga", "r²SCAN": 1.164, "LDA": 1.148, "PBE0": 1.166, "ωB97M-V": 1.166, "Hartree–Fock": 1.187, "MP2": 1.161, "CCSD(T)": 1.165}, {"member": "Ge", "r²SCAN": 1.169, "LDA": 1.153, "PBE0": 1.17, "ωB97M-V": 1.171, "Hartree–Fock": 1.189, "MP2": 1.167, "CCSD(T)": 1.171}, {"member": "As", "r²SCAN": 1.18, "LDA": 1.163, "PBE0": 1.181, "ωB97M-V": 1.182, "Hartree–Fock": 1.201, "MP2": 1.18, "CCSD(T)": 1.183}, {"member": "Se", "r²SCAN": 1.192, "LDA": 1.174, "PBE0": 1.192, "ωB97M-V": 1.194, "Hartree–Fock": 1.213, "MP2": 1.19, "CCSD(T)": 1.193}, {"member": "Br", "r²SCAN": 1.21, "LDA": 1.19, "PBE0": 1.209, "ωB97M-V": 1.211, "Hartree–Fock": 1.232, "MP2": 1.206, "CCSD(T)": 1.21}, {"member": "Kr", "r²SCAN": 1.346, "LDA": 1.313, "PBE0": 1.344, "ωB97M-V": 1.349, "Hartree–Fock": 1.39, "MP2": 1.346, "CCSD(T)": 1.352}, {"member": "Rb", "r²SCAN": 1.324, "LDA": 1.296, "PBE0": 1.323, "ωB97M-V": 1.324, "Hartree–Fock": 1.375, "MP2": 1.324, "CCSD(T)": 1.33}, {"member": "Sr", "r²SCAN": 1.291, "LDA": 1.272, "PBE0": 1.293, "ωB97M-V": 1.299, "Hartree–Fock": 1.328, "MP2": 1.297, "CCSD(T)": 1.303}, {"member": "Y", "r²SCAN": 1.254, "LDA": 1.231, "PBE0": 1.251, "ωB97M-V": 1.253, "Hartree–Fock": 1.281, "MP2": 1.249, "CCSD(T)": 1.254}, {"member": "Zr", "r²SCAN": 1.241, "LDA": 1.215, "PBE0": 1.236, "ωB97M-V": 1.238, "Hartree–Fock": 1.269, "MP2": 1.235, "CCSD(T)": 1.24}, {"member": "Nb", "r²SCAN": 1.239, "LDA": 1.21, "PBE0": 1.235, "ωB97M-V": 1.231, "Hartree–Fock": 1.273, "MP2": 1.228, "CCSD(T)": 1.231}, {"member": "Mo", "r²SCAN": 1.265, "LDA": 1.227, "PBE0": 1.26, "ωB97M-V": 1.253, "Hartree–Fock": 1.309, "MP2": 1.253, "CCSD(T)": 1.255}, {"member": "Tc", "r²SCAN": 1.255, "LDA": 1.217, "PBE0": 1.253, "ωB97M-V": 1.253, "Hartree–Fock": 1.308, "MP2": 1.25, "CCSD(T)": 1.257}, {"member": "Ru", "r²SCAN": 1.252, "LDA": 1.224, "PBE0": 1.252, "ωB97M-V": 1.251, "Hartree–Fock": 1.299, "MP2": 1.248, "CCSD(T)": 1.256}, {"member": "Rh", "r²SCAN": 1.26, "LDA": 1.231, "PBE0": 1.263, "ωB97M-V": 1.264, "Hartree–Fock": 1.313, "MP2": 1.255, "CCSD(T)": 1.262}, {"member": "Cd", "r²SCAN": 1.343, "LDA": 1.324, "PBE0": 1.346, "ωB97M-V": 1.347, "Hartree–Fock": 1.371, "MP2": 1.343, "CCSD(T)": 1.349}, {"member": "In", "r²SCAN": 1.321, "LDA": 1.301, "PBE0": 1.321, "ωB97M-V": 1.322, "Hartree–Fock": 1.347, "MP2": 1.316, "CCSD(T)": 1.321}, {"member": "Sn", "r²SCAN": 1.319, "LDA": 1.3, "PBE0": 1.319, "ωB97M-V": 1.32, "Hartree–Fock": 1.343, "MP2": 1.317, "CCSD(T)": 1.32}, {"member": "Sb", "r²SCAN": 1.321, "LDA": 1.302, "PBE0": 1.321, "ωB97M-V": 1.323, "Hartree–Fock": 1.345, "MP2": 1.321, "CCSD(T)": 1.323}, {"member": "Te", "r²SCAN": 1.323, "LDA": 1.304, "PBE0": 1.323, "ωB97M-V": 1.325, "Hartree–Fock": 1.347, "MP2": 1.322, "CCSD(T)": 1.325}, {"member": "I", "r²SCAN": 1.33, "LDA": 1.31, "PBE0": 1.329, "ωB97M-V": 1.331, "Hartree–Fock": 1.354, "MP2": 1.327, "CCSD(T)": 1.33}, {"member": "Xe", "r²SCAN": 1.417, "LDA": 1.389, "PBE0": 1.416, "ωB97M-V": 1.42, "Hartree–Fock": 1.455, "MP2": 1.418, "CCSD(T)": 1.421}, {"member": "Cs", "r²SCAN": 1.373, "LDA": 1.349, "PBE0": 1.373, "ωB97M-V": 1.374, "Hartree–Fock": 1.418, "MP2": 1.375, "CCSD(T)": 1.379}, {"member": "Ba", "r²SCAN": 1.336, "LDA": 1.318, "PBE0": 1.339, "ωB97M-V": 1.344, "Hartree–Fock": 1.374, "MP2": 1.346, "CCSD(T)": 1.349}, {"member": "La", "r²SCAN": 1.3, "LDA": 1.277, "PBE0": 1.301, "ωB97M-V": 1.3, "Hartree–Fock": 1.341, "MP2": 1.304, "CCSD(T)": 1.308}, {"member": "Lu", "r²SCAN": 1.26, "LDA": 1.24, "PBE0": 1.262, "ωB97M-V": 1.264, "Hartree–Fock": 1.292, "MP2": 1.254, "CCSD(T)": 1.263}, {"member": "Hf", "r²SCAN": 1.253, "LDA": 1.233, "PBE0": 1.255, "ωB97M-V": 1.257, "Hartree–Fock": 1.286, "MP2": 1.247, "CCSD(T)": 1.255}, {"member": "Ta", "r²SCAN": 1.246, "LDA": 1.226, "PBE0": 1.248, "ωB97M-V": 1.251, "Hartree–Fock": 1.282, "MP2": 1.242, "CCSD(T)": 1.25}, {"member": "W", "r²SCAN": 1.264, "LDA": 1.235, "PBE0": 1.264, "ωB97M-V": 1.26, "Hartree–Fock": 1.316, "MP2": 1.256, "CCSD(T)": 1.259}, {"member": "Re", "r²SCAN": 1.274, "LDA": 1.242, "PBE0": 1.275, "ωB97M-V": 1.278, "Hartree–Fock": 1.334, "MP2": 1.269, "CCSD(T)": 1.276}, {"member": "Os", "r²SCAN": 1.273, "LDA": 1.244, "PBE0": 1.274, "ωB97M-V": 1.277, "Hartree–Fock": 1.32, "MP2": 1.268, "CCSD(T)": 1.276}, {"member": "Ir", "r²SCAN": 1.272, "LDA": 1.248, "PBE0": 1.274, "ωB97M-V": 1.278, "Hartree–Fock": 1.317, "MP2": 1.269, "CCSD(T)": 1.278}, {"member": "Pt", "r²SCAN": 1.294, "LDA": 1.272, "PBE0": 1.298, "ωB97M-V": 1.301, "Hartree–Fock": 1.337, "MP2": 1.295, "CCSD(T)": 1.302}, {"member": "Au", "r²SCAN": 1.324, "LDA": 1.303, "PBE0": 1.328, "ωB97M-V": 1.331, "Hartree–Fock": 1.366, "MP2": 1.326, "CCSD(T)": 1.332}, {"member": "Hg", "r²SCAN": 1.389, "LDA": 1.369, "PBE0": 1.391, "ωB97M-V": 1.392, "Hartree–Fock": 1.416, "MP2": 1.392, "CCSD(T)": 1.397}, {"member": "Tl", "r²SCAN": 1.379, "LDA": 1.357, "PBE0": 1.378, "ωB97M-V": 1.379, "Hartree–Fock": 1.407, "MP2": 1.375, "CCSD(T)": 1.38}, {"member": "Pb", "r²SCAN": 1.382, "LDA": 1.361, "PBE0": 1.382, "ωB97M-V": 1.383, "Hartree–Fock": 1.409, "MP2": 1.379, "CCSD(T)": 1.383}, {"member": "Bi", "r²SCAN": 1.388, "LDA": 1.367, "PBE0": 1.387, "ωB97M-V": 1.389, "Hartree–Fock": 1.415, "MP2": 1.387, "CCSD(T)": 1.39}], "agreement": {"margin": 0.005, "all methods but Hartree–Fock": {"on_each_member's_sign": {"agree": 66, "disagree": 0}, "on_each_pair's_order": {"agree": 2007, "disagree": 17, "too_close_to_tell": 121}}, "all methods": {"on_each_member's_sign": {"agree": 66, "disagree": 0}, "on_each_pair's_order": {"agree": 1956, "disagree": 74, "too_close_to_tell": 115}}, "LDA against r²SCAN": {"on_each_member's_sign": {"agree": 66, "disagree": 0}, "on_each_pair's_order": {"agree": 2039, "disagree": 5, "too_close_to_tell": 101}, "mean_difference": -0.0225, "mean_absolute_difference_as_percent_of_the_mean_size": 1.9, "mean_absolute_difference_in_changes_between_members_as_percent_of_their_mean_size": 4.4}, "PBE0 against r²SCAN": {"on_each_member's_sign": {"agree": 66, "disagree": 0}, "on_each_pair's_order": {"agree": 2058, "disagree": 0, "too_close_to_tell": 87}, "mean_difference": 0.000561, "mean_absolute_difference_as_percent_of_the_mean_size": 0.2, "mean_absolute_difference_in_changes_between_members_as_percent_of_their_mean_size": 1.6}, "ωB97M-V against r²SCAN": {"on_each_member's_sign": {"agree": 66, "disagree": 0}, "on_each_pair's_order": {"agree": 2049, "disagree": 0, "too_close_to_tell": 96}, "mean_difference": 0.00209, "mean_absolute_difference_as_percent_of_the_mean_size": 0.3, "mean_absolute_difference_in_changes_between_members_as_percent_of_their_mean_size": 2.5}, "MP2 against r²SCAN": {"on_each_member's_sign": {"agree": 66, "disagree": 0}, "on_each_pair's_order": {"agree": 2048, "disagree": 1, "too_close_to_tell": 96}, "mean_difference": -0.000833, "mean_absolute_difference_as_percent_of_the_mean_size": 0.3, "mean_absolute_difference_in_changes_between_members_as_percent_of_their_mean_size": 3.1}, "CCSD(T) against r²SCAN": {"on_each_member's_sign": {"agree": 66, "disagree": 0}, "on_each_pair's_order": {"agree": 2038, "disagree": 2, "too_close_to_tell": 105}, "mean_difference": 0.00392, "mean_absolute_difference_as_percent_of_the_mean_size": 0.4, "mean_absolute_difference_in_changes_between_members_as_percent_of_their_mean_size": 3.2}, "Hartree–Fock against r²SCAN": {"on_each_member's_sign": {"agree": 66, "disagree": 0}, "on_each_pair's_order": {"agree": 1995, "disagree": 39, "too_close_to_tell": 111}, "mean_difference": 0.0352, "mean_absolute_difference_as_percent_of_the_mean_size": 3.0, "mean_absolute_difference_in_changes_between_members_as_percent_of_their_mean_size": 9.7}}}, {"quantity": "the closest approach at 100 eV, in Å", "methods_and_checks": [{"for": ["H", "He", "Li", "Be", "B", "C", "O", "F", "Ne", "Na", "Mg", "Al", "Si", "S", "Cl", "Ar", "K", "Ca", "Sc", "Ti", "V", "Cr", "Mn", "Fe", "Co", "Ni", "Cu", "Zn", "Ga", "Ge", "As", "Se", "Br", "Kr", "Rb", "Sr", "Y", "Zr", "Nb", "Mo", "Ru", "Rh", "Cd", "In", "Sn", "Sb", "Te", "I", "Xe", "Cs", "Ba", "La", "Lu", "Hf", "Ta", "W", "Re", "Os", "Ir", "Pt", "Au", "Hg", "Tl", "Pb", "Bi"], "about": "All-electron calculations in PySCF, spin-unrestricted, with scalar relativity (spin-free X2C), Gaussian nuclei, density fitting and no spin–orbit coupling. The basis is Dyall's uncontracted all-electron triple-zeta one, to which we added even-tempered diffuse functions, and d and f functions in its gaps. It has no counterpoise correction. Of the functionals, r²SCAN is the main one, and only ωB97M-V has a term for dispersion. At each distance r²SCAN searched the spins and the numbers of filled σ, π, δ and φ orbitals, in the like double-zeta basis, with real orbitals and the symmetry C2v. It moved one electron at a time, tried the neighbouring distances' configurations and orbitals, and tried opposite spins on the two atoms. The other methods ranked up to twelve of its configurations within 2 eV of its lowest, in that basis. Its own lowest few and each of theirs were then run in the triple-zeta basis, where each method gives its lowest. They all start from r²SCAN's orbitals, so they can miss a state that it puts higher or lacks, as where Hartree–Fock would part the two spins further, or slide into another of the same symmetry. No solution's stability was tested, so one may be a saddle point, and too high. For each free atom, up to eight within 2 eV were run in every method. A d-block atom was also run from every high-spin filling of its s and d orbitals, and of their hybrids. Under about 100 eV, Hartree–Fock then made a like search of its own for the pair, and gives the lower of its two results. MP2 and CCSD(T) weren't run on that search's states. The turning point of a head-on collision with that energy in the centre-of-mass frame, by interpolating each method's energies. MP2 and CCSD(T) freeze the inner shells of heavy pairs. Hartree–Fock has no correlation, so it's also tallied apart. Pairs of noble gases missed our check against 26 curves of 14 pairs, which were fitted to the scattering of fast beams between 1954 and 1974, and mostly come from one review (Leonas, Sov. Phys. Usp. 15, 266 (1973)). At the middles of those curves, from 0.4 to 78 eV, r²SCAN's closest approach is off by a mean 5.4% (the mark was 5%, the signed mean is +3.7% and the worst 13%), CCSD(T)'s by 5.4% and the ZBL formula's by 9.7%. In its changes between pairs, of a mean 0.61 Å, r²SCAN is off by 21% (the mark was a third), with the right sign in 219 of the 222 over 0.1 Å. Other pairs are unchecked."}, {"for": ["Tc"], "about": "All-electron calculations in PySCF, spin-unrestricted, with scalar relativity (spin-free X2C), Gaussian nuclei, density fitting and no spin–orbit coupling. The basis is Dyall's uncontracted all-electron triple-zeta one, to which we added even-tempered diffuse functions, and d and f functions in its gaps. It has no counterpoise correction. Of the functionals, r²SCAN is the main one, and only ωB97M-V has a term for dispersion. At each distance r²SCAN searched the spins and the numbers of filled σ, π, δ and φ orbitals, in the like double-zeta basis, with real orbitals and the symmetry C2v. It moved one electron at a time, tried the neighbouring distances' configurations and orbitals, and tried opposite spins on the two atoms. The other methods ranked up to twelve of its configurations within 2 eV of its lowest, in that basis. Its own lowest few and each of theirs were then run in the triple-zeta basis, where each method gives its lowest. They all start from r²SCAN's orbitals, so they can miss a state that it puts higher or lacks, as where Hartree–Fock would part the two spins further, or slide into another of the same symmetry. No solution's stability was tested, so one may be a saddle point, and too high. For each free atom, up to eight within 2 eV were run in every method. A d-block atom was also run from every high-spin filling of its s and d orbitals, and of their hybrids. Under about 100 eV, Hartree–Fock then made a like search of its own for the pair, and gives the lower of its two results. MP2 and CCSD(T) weren't run on that search's states. Since r²SCAN doesn't keep Tc's d⁵s², every method, with MP2 and CCSD(T), was also run under about 15 eV from the free atoms' Hartree–Fock orbitals, with Tc in that state and any spins opposed, and gives its lowest result. The turning point of a head-on collision with that energy in the centre-of-mass frame, by interpolating each method's energies. MP2 and CCSD(T) freeze the inner shells of heavy pairs. Hartree–Fock has no correlation, so it's also tallied apart. Pairs of noble gases missed our check against 26 curves of 14 pairs, which were fitted to the scattering of fast beams between 1954 and 1974, and mostly come from one review (Leonas, Sov. Phys. Usp. 15, 266 (1973)). At the middles of those curves, from 0.4 to 78 eV, r²SCAN's closest approach is off by a mean 5.4% (the mark was 5%, the signed mean is +3.7% and the worst 13%), CCSD(T)'s by 5.4% and the ZBL formula's by 9.7%. In its changes between pairs, of a mean 0.61 Å, r²SCAN is off by 21% (the mark was a third), with the right sign in 219 of the 222 over 0.1 Å. Other pairs are unchecked."}], "members": [{"member": "H", "r²SCAN": 0.294, "LDA": 0.294, "PBE0": 0.295, "ωB97M-V": 0.294, "Hartree–Fock": 0.296, "MP2": 0.294, "CCSD(T)": 0.294}, {"member": "He", "r²SCAN": 0.381, "LDA": 0.38, "PBE0": 0.381, "ωB97M-V": 0.382, "Hartree–Fock": 0.382, "MP2": 0.381, "CCSD(T)": 0.381}, {"member": "Li", "r²SCAN": 0.46, "LDA": 0.455, "PBE0": 0.459, "ωB97M-V": 0.459, "Hartree–Fock": 0.462, "MP2": 0.46, "CCSD(T)": 0.459}, {"member": "Be", "r²SCAN": 0.536, "LDA": 0.531, "PBE0": 0.536, "ωB97M-V": 0.537, "Hartree–Fock": 0.541, "MP2": 0.537, "CCSD(T)": 0.538}, {"member": "B", "r²SCAN": 0.548, "LDA": 0.545, "PBE0": 0.548, "ωB97M-V": 0.548, "Hartree–Fock": 0.552, "MP2": 0.548, "CCSD(T)": 0.549}, {"member": "C", "r²SCAN": 0.557, "LDA": 0.554, "PBE0": 0.557, "ωB97M-V": 0.557, "Hartree–Fock": 0.559, "MP2": 0.557, "CCSD(T)": 0.558}, {"member": "O", "r²SCAN": 0.592, "LDA": 0.588, "PBE0": 0.591, "ωB97M-V": 0.592, "Hartree–Fock": 0.594, "MP2": 0.592, "CCSD(T)": 0.593}, {"member": "F", "r²SCAN": 0.614, "LDA": 0.609, "PBE0": 0.613, "ωB97M-V": 0.614, "Hartree–Fock": 0.616, "MP2": 0.614, "CCSD(T)": 0.614}, {"member": "Ne", "r²SCAN": 0.645, "LDA": 0.64, "PBE0": 0.644, "ωB97M-V": 0.645, "Hartree–Fock": 0.646, "MP2": 0.645, "CCSD(T)": 0.645}, {"member": "Na", "r²SCAN": 0.674, "LDA": 0.668, "PBE0": 0.673, "ωB97M-V": 0.673, "Hartree–Fock": 0.676, "MP2": 0.674, "CCSD(T)": 0.673}, {"member": "Mg", "r²SCAN": 0.716, "LDA": 0.71, "PBE0": 0.715, "ωB97M-V": 0.717, "Hartree–Fock": 0.72, "MP2": 0.717, "CCSD(T)": 0.717}, {"member": "Al", "r²SCAN": 0.745, "LDA": 0.739, "PBE0": 0.744, "ωB97M-V": 0.745, "Hartree–Fock": 0.75, "MP2": 0.745, "CCSD(T)": 0.746}, {"member": "Si", "r²SCAN": 0.749, "LDA": 0.745, "PBE0": 0.749, "ωB97M-V": 0.749, "Hartree–Fock": 0.753, "MP2": 0.749, "CCSD(T)": 0.75}, {"member": "S", "r²SCAN": 0.746, "LDA": 0.742, "PBE0": 0.746, "ωB97M-V": 0.746, "Hartree–Fock": 0.749, "MP2": 0.746, "CCSD(T)": 0.746}, {"member": "Cl", "r²SCAN": 0.749, "LDA": 0.745, "PBE0": 0.749, "ωB97M-V": 0.749, "Hartree–Fock": 0.752, "MP2": 0.749, "CCSD(T)": 0.749}, {"member": "Ar", "r²SCAN": 0.764, "LDA": 0.76, "PBE0": 0.764, "ωB97M-V": 0.765, "Hartree–Fock": 0.767, "MP2": 0.765, "CCSD(T)": 0.765}, {"member": "K", "r²SCAN": 0.767, "LDA": 0.761, "PBE0": 0.766, "ωB97M-V": 0.767, "Hartree–Fock": 0.772, "MP2": 0.767, "CCSD(T)": 0.767}, {"member": "Ca", "r²SCAN": 0.765, "LDA": 0.76, "PBE0": 0.765, "ωB97M-V": 0.766, "Hartree–Fock": 0.77, "MP2": 0.766, "CCSD(T)": 0.767}, {"member": "Sc", "r²SCAN": 0.759, "LDA": 0.754, "PBE0": 0.759, "ωB97M-V": 0.76, "Hartree–Fock": 0.765, "MP2": 0.76, "CCSD(T)": 0.761}, {"member": "Ti", "r²SCAN": 0.755, "LDA": 0.748, "PBE0": 0.754, "ωB97M-V": 0.756, "Hartree–Fock": 0.761, "MP2": 0.754, "CCSD(T)": 0.756}, {"member": "V", "r²SCAN": 0.753, "LDA": 0.747, "PBE0": 0.752, "ωB97M-V": 0.753, "Hartree–Fock": 0.758, "MP2": 0.752, "CCSD(T)": 0.754}, {"member": "Cr", "r²SCAN": 0.754, "LDA": 0.747, "PBE0": 0.754, "ωB97M-V": 0.754, "Hartree–Fock": 0.761, "MP2": 0.752, "CCSD(T)": 0.754}, {"member": "Mn", "r²SCAN": 0.754, "LDA": 0.747, "PBE0": 0.754, "ωB97M-V": 0.755, "Hartree–Fock": 0.765, "MP2": 0.753, "CCSD(T)": 0.755}, {"member": "Fe", "r²SCAN": 0.755, "LDA": 0.749, "PBE0": 0.756, "ωB97M-V": 0.757, "Hartree–Fock": 0.765, "MP2": 0.754, "CCSD(T)": 0.758}, {"member": "Co", "r²SCAN": 0.763, "LDA": 0.756, "PBE0": 0.763, "ωB97M-V": 0.764, "Hartree–Fock": 0.773, "MP2": 0.762, "CCSD(T)": 0.764}, {"member": "Ni", "r²SCAN": 0.771, "LDA": 0.765, "PBE0": 0.771, "ωB97M-V": 0.772, "Hartree–Fock": 0.781, "MP2": 0.77, "CCSD(T)": 0.772}, {"member": "Cu", "r²SCAN": 0.781, "LDA": 0.777, "PBE0": 0.782, "ωB97M-V": 0.782, "Hartree–Fock": 0.787, "MP2": 0.783, "CCSD(T)": 0.783}, {"member": "Zn", "r²SCAN": 0.806, "LDA": 0.801, "PBE0": 0.806, "ωB97M-V": 0.808, "Hartree–Fock": 0.811, "MP2": 0.808, "CCSD(T)": 0.808}, {"member": "Ga", "r²SCAN": 0.82, "LDA": 0.815, "PBE0": 0.821, "ωB97M-V": 0.822, "Hartree–Fock": 0.827, "MP2": 0.821, "CCSD(T)": 0.822}, {"member": "Ge", "r²SCAN": 0.83, "LDA": 0.824, "PBE0": 0.83, "ωB97M-V": 0.83, "Hartree–Fock": 0.836, "MP2": 0.829, "CCSD(T)": 0.831}, {"member": "As", "r²SCAN": 0.836, "LDA": 0.831, "PBE0": 0.836, "ωB97M-V": 0.837, "Hartree–Fock": 0.841, "MP2": 0.836, "CCSD(T)": 0.837}, {"member": "Se", "r²SCAN": 0.841, "LDA": 0.836, "PBE0": 0.84, "ωB97M-V": 0.841, "Hartree–Fock": 0.845, "MP2": 0.84, "CCSD(T)": 0.841}, {"member": "Br", "r²SCAN": 0.846, "LDA": 0.841, "PBE0": 0.845, "ωB97M-V": 0.846, "Hartree–Fock": 0.849, "MP2": 0.845, "CCSD(T)": 0.846}, {"member": "Kr", "r²SCAN": 0.861, "LDA": 0.857, "PBE0": 0.861, "ωB97M-V": 0.862, "Hartree–Fock": 0.864, "MP2": 0.861, "CCSD(T)": 0.861}, {"member": "Rb", "r²SCAN": 0.864, "LDA": 0.859, "PBE0": 0.863, "ωB97M-V": 0.864, "Hartree–Fock": 0.869, "MP2": 0.864, "CCSD(T)": 0.864}, {"member": "Sr", "r²SCAN": 0.864, "LDA": 0.86, "PBE0": 0.864, "ωB97M-V": 0.866, "Hartree–Fock": 0.869, "MP2": 0.865, "CCSD(T)": 0.866}, {"member": "Y", "r²SCAN": 0.86, "LDA": 0.856, "PBE0": 0.86, "ωB97M-V": 0.861, "Hartree–Fock": 0.864, "MP2": 0.86, "CCSD(T)": 0.861}, {"member": "Zr", "r²SCAN": 0.855, "LDA": 0.85, "PBE0": 0.854, "ωB97M-V": 0.856, "Hartree–Fock": 0.859, "MP2": 0.855, "CCSD(T)": 0.856}, {"member": "Nb", "r²SCAN": 0.853, "LDA": 0.847, "PBE0": 0.852, "ωB97M-V": 0.852, "Hartree–Fock": 0.857, "MP2": 0.851, "CCSD(T)": 0.852}, {"member": "Mo", "r²SCAN": 0.852, "LDA": 0.845, "PBE0": 0.85, "ωB97M-V": 0.85, "Hartree–Fock": 0.857, "MP2": 0.85, "CCSD(T)": 0.851}, {"member": "Tc", "r²SCAN": 0.849, "LDA": 0.843, "PBE0": 0.848, "ωB97M-V": 0.848, "Hartree–Fock": 0.854, "MP2": 0.848, "CCSD(T)": 0.848}, {"member": "Ru", "r²SCAN": 0.854, "LDA": 0.848, "PBE0": 0.854, "ωB97M-V": 0.854, "Hartree–Fock": 0.858, "MP2": 0.853, "CCSD(T)": 0.854}, {"member": "Rh", "r²SCAN": 0.864, "LDA": 0.858, "PBE0": 0.864, "ωB97M-V": 0.864, "Hartree–Fock": 0.87, "MP2": 0.863, "CCSD(T)": 0.864}, {"member": "Cd", "r²SCAN": 0.912, "LDA": 0.907, "PBE0": 0.912, "ωB97M-V": 0.913, "Hartree–Fock": 0.917, "MP2": 0.913, "CCSD(T)": 0.914}, {"member": "In", "r²SCAN": 0.924, "LDA": 0.918, "PBE0": 0.923, "ωB97M-V": 0.925, "Hartree–Fock": 0.93, "MP2": 0.924, "CCSD(T)": 0.925}, {"member": "Sn", "r²SCAN": 0.934, "LDA": 0.928, "PBE0": 0.934, "ωB97M-V": 0.936, "Hartree–Fock": 0.941, "MP2": 0.935, "CCSD(T)": 0.936}, {"member": "Sb", "r²SCAN": 0.942, "LDA": 0.936, "PBE0": 0.941, "ωB97M-V": 0.943, "Hartree–Fock": 0.949, "MP2": 0.942, "CCSD(T)": 0.943}, {"member": "Te", "r²SCAN": 0.944, "LDA": 0.938, "PBE0": 0.943, "ωB97M-V": 0.945, "Hartree–Fock": 0.951, "MP2": 0.944, "CCSD(T)": 0.945}, {"member": "I", "r²SCAN": 0.945, "LDA": 0.939, "PBE0": 0.944, "ωB97M-V": 0.946, "Hartree–Fock": 0.951, "MP2": 0.945, "CCSD(T)": 0.946}, {"member": "Xe", "r²SCAN": 0.955, "LDA": 0.949, "PBE0": 0.954, "ωB97M-V": 0.956, "Hartree–Fock": 0.961, "MP2": 0.955, "CCSD(T)": 0.956}, {"member": "Cs", "r²SCAN": 0.949, "LDA": 0.944, "PBE0": 0.949, "ωB97M-V": 0.95, "Hartree–Fock": 0.958, "MP2": 0.951, "CCSD(T)": 0.951}, {"member": "Ba", "r²SCAN": 0.94, "LDA": 0.935, "PBE0": 0.941, "ωB97M-V": 0.942, "Hartree–Fock": 0.949, "MP2": 0.943, "CCSD(T)": 0.944}, {"member": "La", "r²SCAN": 0.927, "LDA": 0.921, "PBE0": 0.927, "ωB97M-V": 0.927, "Hartree–Fock": 0.937, "MP2": 0.929, "CCSD(T)": 0.93}, {"member": "Lu", "r²SCAN": 0.882, "LDA": 0.878, "PBE0": 0.883, "ωB97M-V": 0.885, "Hartree–Fock": 0.888, "MP2": 0.879, "CCSD(T)": 0.883}, {"member": "Hf", "r²SCAN": 0.885, "LDA": 0.881, "PBE0": 0.886, "ωB97M-V": 0.888, "Hartree–Fock": 0.891, "MP2": 0.883, "CCSD(T)": 0.886}, {"member": "Ta", "r²SCAN": 0.888, "LDA": 0.883, "PBE0": 0.888, "ωB97M-V": 0.889, "Hartree–Fock": 0.893, "MP2": 0.885, "CCSD(T)": 0.887}, {"member": "W", "r²SCAN": 0.891, "LDA": 0.886, "PBE0": 0.891, "ωB97M-V": 0.891, "Hartree–Fock": 0.898, "MP2": 0.888, "CCSD(T)": 0.89}, {"member": "Re", "r²SCAN": 0.892, "LDA": 0.886, "PBE0": 0.892, "ωB97M-V": 0.893, "Hartree–Fock": 0.899, "MP2": 0.89, "CCSD(T)": 0.891}, {"member": "Os", "r²SCAN": 0.897, "LDA": 0.891, "PBE0": 0.897, "ωB97M-V": 0.897, "Hartree–Fock": 0.902, "MP2": 0.895, "CCSD(T)": 0.896}, {"member": "Ir", "r²SCAN": 0.907, "LDA": 0.901, "PBE0": 0.906, "ωB97M-V": 0.907, "Hartree–Fock": 0.912, "MP2": 0.905, "CCSD(T)": 0.906}, {"member": "Pt", "r²SCAN": 0.92, "LDA": 0.914, "PBE0": 0.92, "ωB97M-V": 0.921, "Hartree–Fock": 0.926, "MP2": 0.921, "CCSD(T)": 0.922}, {"member": "Au", "r²SCAN": 0.935, "LDA": 0.93, "PBE0": 0.936, "ωB97M-V": 0.936, "Hartree–Fock": 0.942, "MP2": 0.936, "CCSD(T)": 0.937}, {"member": "Hg", "r²SCAN": 0.957, "LDA": 0.951, "PBE0": 0.956, "ωB97M-V": 0.957, "Hartree–Fock": 0.962, "MP2": 0.958, "CCSD(T)": 0.959}, {"member": "Tl", "r²SCAN": 0.967, "LDA": 0.962, "PBE0": 0.967, "ωB97M-V": 0.968, "Hartree–Fock": 0.973, "MP2": 0.969, "CCSD(T)": 0.97}, {"member": "Pb", "r²SCAN": 0.977, "LDA": 0.971, "PBE0": 0.976, "ωB97M-V": 0.978, "Hartree–Fock": 0.983, "MP2": 0.977, "CCSD(T)": 0.978}, {"member": "Bi", "r²SCAN": 0.986, "LDA": 0.979, "PBE0": 0.985, "ωB97M-V": 0.987, "Hartree–Fock": 0.994, "MP2": 0.987, "CCSD(T)": 0.988}], "agreement": {"margin": 0.005, "all methods but Hartree–Fock": {"on_each_member's_sign": {"agree": 66, "disagree": 0}, "on_each_pair's_order": {"agree": 2050, "disagree": 0, "too_close_to_tell": 95}}, "all methods": {"on_each_member's_sign": {"agree": 66, "disagree": 0}, "on_each_pair's_order": {"agree": 2040, "disagree": 0, "too_close_to_tell": 105}}, "LDA against r²SCAN": {"on_each_member's_sign": {"agree": 66, "disagree": 0}, "on_each_pair's_order": {"agree": 2052, "disagree": 0, "too_close_to_tell": 93}, "mean_difference": -0.0052, "mean_absolute_difference_as_percent_of_the_mean_size": 0.6, "mean_absolute_difference_in_changes_between_members_as_percent_of_their_mean_size": 0.9}, "PBE0 against r²SCAN": {"on_each_member's_sign": {"agree": 66, "disagree": 0}, "on_each_pair's_order": {"agree": 2060, "disagree": 0, "too_close_to_tell": 85}, "mean_difference": -0.000288, "mean_absolute_difference_as_percent_of_the_mean_size": 0.1, "mean_absolute_difference_in_changes_between_members_as_percent_of_their_mean_size": 0.5}, "ωB97M-V against r²SCAN": {"on_each_member's_sign": {"agree": 66, "disagree": 0}, "on_each_pair's_order": {"agree": 2063, "disagree": 0, "too_close_to_tell": 82}, "mean_difference": 0.000621, "mean_absolute_difference_as_percent_of_the_mean_size": 0.1, "mean_absolute_difference_in_changes_between_members_as_percent_of_their_mean_size": 0.6}, "MP2 against r²SCAN": {"on_each_member's_sign": {"agree": 66, "disagree": 0}, "on_each_pair's_order": {"agree": 2058, "disagree": 0, "too_close_to_tell": 87}, "mean_difference": -0.000136, "mean_absolute_difference_as_percent_of_the_mean_size": 0.1, "mean_absolute_difference_in_changes_between_members_as_percent_of_their_mean_size": 0.9}, "CCSD(T) against r²SCAN": {"on_each_member's_sign": {"agree": 66, "disagree": 0}, "on_each_pair's_order": {"agree": 2060, "disagree": 0, "too_close_to_tell": 85}, "mean_difference": 0.000833, "mean_absolute_difference_as_percent_of_the_mean_size": 0.1, "mean_absolute_difference_in_changes_between_members_as_percent_of_their_mean_size": 0.9}, "Hartree–Fock against r²SCAN": {"on_each_member's_sign": {"agree": 66, "disagree": 0}, "on_each_pair's_order": {"agree": 2053, "disagree": 0, "too_close_to_tell": 92}, "mean_difference": 0.00533, "mean_absolute_difference_as_percent_of_the_mean_size": 0.7, "mean_absolute_difference_in_changes_between_members_as_percent_of_their_mean_size": 1.7}}}, {"quantity": "the closest approach at 100 eV less the ZBL formula's, in % of that", "methods_and_checks": [{"for": ["H", "He", "Li", "Be", "B", "C", "O", "F", "Ne", "Na", "Mg", "Al", "Si", "S", "Cl", "Ar", "K", "Ca", "Sc", "Ti", "V", "Cr", "Mn", "Fe", "Co", "Ni", "Cu", "Zn", "Ga", "Ge", "As", "Se", "Br", "Kr", "Rb", "Sr", "Y", "Zr", "Nb", "Mo", "Ru", "Rh", "Cd", "In", "Sn", "Sb", "Te", "I", "Xe", "Cs", "Ba", "La", "Lu", "Hf", "Ta", "W", "Re", "Os", "Ir", "Pt", "Au", "Hg", "Tl", "Pb", "Bi"], "about": "All-electron calculations in PySCF, spin-unrestricted, with scalar relativity (spin-free X2C), Gaussian nuclei, density fitting and no spin–orbit coupling. The basis is Dyall's uncontracted all-electron triple-zeta one, to which we added even-tempered diffuse functions, and d and f functions in its gaps. It has no counterpoise correction. Of the functionals, r²SCAN is the main one, and only ωB97M-V has a term for dispersion. At each distance r²SCAN searched the spins and the numbers of filled σ, π, δ and φ orbitals, in the like double-zeta basis, with real orbitals and the symmetry C2v. It moved one electron at a time, tried the neighbouring distances' configurations and orbitals, and tried opposite spins on the two atoms. The other methods ranked up to twelve of its configurations within 2 eV of its lowest, in that basis. Its own lowest few and each of theirs were then run in the triple-zeta basis, where each method gives its lowest. They all start from r²SCAN's orbitals, so they can miss a state that it puts higher or lacks, as where Hartree–Fock would part the two spins further, or slide into another of the same symmetry. No solution's stability was tested, so one may be a saddle point, and too high. For each free atom, up to eight within 2 eV were run in every method. A d-block atom was also run from every high-spin filling of its s and d orbitals, and of their hybrids. Under about 100 eV, Hartree–Fock then made a like search of its own for the pair, and gives the lower of its two results. MP2 and CCSD(T) weren't run on that search's states. The turning point of a head-on collision with that energy in the centre-of-mass frame, by interpolating each method's energies. MP2 and CCSD(T) freeze the inner shells of heavy pairs. Hartree–Fock has no correlation, so it's also tallied apart. Pairs of noble gases missed our check against 26 curves of 14 pairs, which were fitted to the scattering of fast beams between 1954 and 1974, and mostly come from one review (Leonas, Sov. Phys. Usp. 15, 266 (1973)). At the middles of those curves, from 0.4 to 78 eV, r²SCAN's closest approach is off by a mean 5.4% (the mark was 5%, the signed mean is +3.7% and the worst 13%), CCSD(T)'s by 5.4% and the ZBL formula's by 9.7%. In its changes between pairs, of a mean 0.61 Å, r²SCAN is off by 21% (the mark was a third), with the right sign in 219 of the 222 over 0.1 Å. Other pairs are unchecked."}, {"for": ["Tc"], "about": "All-electron calculations in PySCF, spin-unrestricted, with scalar relativity (spin-free X2C), Gaussian nuclei, density fitting and no spin–orbit coupling. The basis is Dyall's uncontracted all-electron triple-zeta one, to which we added even-tempered diffuse functions, and d and f functions in its gaps. It has no counterpoise correction. Of the functionals, r²SCAN is the main one, and only ωB97M-V has a term for dispersion. At each distance r²SCAN searched the spins and the numbers of filled σ, π, δ and φ orbitals, in the like double-zeta basis, with real orbitals and the symmetry C2v. It moved one electron at a time, tried the neighbouring distances' configurations and orbitals, and tried opposite spins on the two atoms. The other methods ranked up to twelve of its configurations within 2 eV of its lowest, in that basis. Its own lowest few and each of theirs were then run in the triple-zeta basis, where each method gives its lowest. They all start from r²SCAN's orbitals, so they can miss a state that it puts higher or lacks, as where Hartree–Fock would part the two spins further, or slide into another of the same symmetry. No solution's stability was tested, so one may be a saddle point, and too high. For each free atom, up to eight within 2 eV were run in every method. A d-block atom was also run from every high-spin filling of its s and d orbitals, and of their hybrids. Under about 100 eV, Hartree–Fock then made a like search of its own for the pair, and gives the lower of its two results. MP2 and CCSD(T) weren't run on that search's states. Since r²SCAN doesn't keep Tc's d⁵s², every method, with MP2 and CCSD(T), was also run under about 15 eV from the free atoms' Hartree–Fock orbitals, with Tc in that state and any spins opposed, and gives its lowest result. The turning point of a head-on collision with that energy in the centre-of-mass frame, by interpolating each method's energies. MP2 and CCSD(T) freeze the inner shells of heavy pairs. Hartree–Fock has no correlation, so it's also tallied apart. Pairs of noble gases missed our check against 26 curves of 14 pairs, which were fitted to the scattering of fast beams between 1954 and 1974, and mostly come from one review (Leonas, Sov. Phys. Usp. 15, 266 (1973)). At the middles of those curves, from 0.4 to 78 eV, r²SCAN's closest approach is off by a mean 5.4% (the mark was 5%, the signed mean is +3.7% and the worst 13%), CCSD(T)'s by 5.4% and the ZBL formula's by 9.7%. In its changes between pairs, of a mean 0.61 Å, r²SCAN is off by 21% (the mark was a third), with the right sign in 219 of the 222 over 0.1 Å. Other pairs are unchecked."}], "members": [{"member": "H", "r²SCAN": -8.1, "LDA": -8.2, "PBE0": -8.0, "ωB97M-V": -8.0, "Hartree–Fock": -7.5, "MP2": -8.1, "CCSD(T)": -8.0}, {"member": "He", "r²SCAN": -9.7, "LDA": -10.1, "PBE0": -9.8, "ωB97M-V": -9.7, "Hartree–Fock": -9.7, "MP2": -9.8, "CCSD(T)": -9.7}, {"member": "Li", "r²SCAN": -5.6, "LDA": -6.5, "PBE0": -5.7, "ωB97M-V": -5.7, "Hartree–Fock": -5.1, "MP2": -5.7, "CCSD(T)": -5.7}, {"member": "Be", "r²SCAN": 0.3, "LDA": -0.6, "PBE0": 0.3, "ωB97M-V": 0.4, "Hartree–Fock": 1.2, "MP2": 0.6, "CCSD(T)": 0.7}, {"member": "B", "r²SCAN": -4.1, "LDA": -4.7, "PBE0": -4.1, "ωB97M-V": -4.1, "Hartree–Fock": -3.5, "MP2": -4.1, "CCSD(T)": -4.0}, {"member": "C", "r²SCAN": -7.6, "LDA": -8.2, "PBE0": -7.7, "ωB97M-V": -7.6, "Hartree–Fock": -7.3, "MP2": -7.7, "CCSD(T)": -7.5}, {"member": "O", "r²SCAN": -9.3, "LDA": -9.9, "PBE0": -9.4, "ωB97M-V": -9.2, "Hartree–Fock": -9.0, "MP2": -9.2, "CCSD(T)": -9.1}, {"member": "F", "r²SCAN": -8.8, "LDA": -9.5, "PBE0": -8.9, "ωB97M-V": -8.8, "Hartree–Fock": -8.4, "MP2": -8.8, "CCSD(T)": -8.7}, {"member": "Ne", "r²SCAN": -6.7, "LDA": -7.3, "PBE0": -6.8, "ωB97M-V": -6.7, "Hartree–Fock": -6.6, "MP2": -6.6, "CCSD(T)": -6.6}, {"member": "Na", "r²SCAN": -4.7, "LDA": -5.6, "PBE0": -4.9, "ωB97M-V": -4.8, "Hartree–Fock": -4.4, "MP2": -4.8, "CCSD(T)": -4.8}, {"member": "Mg", "r²SCAN": -0.9, "LDA": -1.8, "PBE0": -1.0, "ωB97M-V": -0.8, "Hartree–Fock": -0.4, "MP2": -0.8, "CCSD(T)": -0.8}, {"member": "Al", "r²SCAN": 1.1, "LDA": 0.4, "PBE0": 1.1, "ωB97M-V": 1.2, "Hartree–Fock": 1.9, "MP2": 1.2, "CCSD(T)": 1.2}, {"member": "Si", "r²SCAN": 0.0, "LDA": -0.6, "PBE0": -0.1, "ωB97M-V": 0.0, "Hartree–Fock": 0.5, "MP2": 0.0, "CCSD(T)": 0.1}, {"member": "S", "r²SCAN": -3.4, "LDA": -3.9, "PBE0": -3.4, "ωB97M-V": -3.4, "Hartree–Fock": -3.0, "MP2": -3.4, "CCSD(T)": -3.4}, {"member": "Cl", "r²SCAN": -4.3, "LDA": -4.8, "PBE0": -4.3, "ωB97M-V": -4.3, "Hartree–Fock": -3.9, "MP2": -4.3, "CCSD(T)": -4.3}, {"member": "Ar", "r²SCAN": -3.6, "LDA": -4.1, "PBE0": -3.6, "ωB97M-V": -3.5, "Hartree–Fock": -3.3, "MP2": -3.5, "CCSD(T)": -3.5}, {"member": "K", "r²SCAN": -4.4, "LDA": -5.0, "PBE0": -4.4, "ωB97M-V": -4.3, "Hartree–Fock": -3.7, "MP2": -4.3, "CCSD(T)": -4.3}, {"member": "Ca", "r²SCAN": -5.6, "LDA": -6.2, "PBE0": -5.6, "ωB97M-V": -5.5, "Hartree–Fock": -4.9, "MP2": -5.5, "CCSD(T)": -5.4}, {"member": "Sc", "r²SCAN": -7.3, "LDA": -7.9, "PBE0": -7.3, "ωB97M-V": -7.1, "Hartree–Fock": -6.5, "MP2": -7.2, "CCSD(T)": -7.0}, {"member": "Ti", "r²SCAN": -8.7, "LDA": -9.4, "PBE0": -8.8, "ωB97M-V": -8.6, "Hartree–Fock": -7.9, "MP2": -8.7, "CCSD(T)": -8.5}, {"member": "V", "r²SCAN": -9.7, "LDA": -10.4, "PBE0": -9.8, "ωB97M-V": -9.6, "Hartree–Fock": -9.1, "MP2": -9.9, "CCSD(T)": -9.6}, {"member": "Cr", "r²SCAN": -10.3, "LDA": -11.1, "PBE0": -10.4, "ωB97M-V": -10.3, "Hartree–Fock": -9.5, "MP2": -10.6, "CCSD(T)": -10.3}, {"member": "Mn", "r²SCAN": -11.0, "LDA": -11.8, "PBE0": -11.0, "ωB97M-V": -10.9, "Hartree–Fock": -9.8, "MP2": -11.1, "CCSD(T)": -10.9}, {"member": "Fe", "r²SCAN": -11.6, "LDA": -12.3, "PBE0": -11.5, "ωB97M-V": -11.4, "Hartree–Fock": -10.5, "MP2": -11.7, "CCSD(T)": -11.3}, {"member": "Co", "r²SCAN": -11.4, "LDA": -12.1, "PBE0": -11.3, "ωB97M-V": -11.2, "Hartree–Fock": -10.2, "MP2": -11.4, "CCSD(T)": -11.2}, {"member": "Ni", "r²SCAN": -11.1, "LDA": -11.7, "PBE0": -11.0, "ωB97M-V": -10.9, "Hartree–Fock": -9.9, "MP2": -11.1, "CCSD(T)": -10.9}, {"member": "Cu", "r²SCAN": -10.4, "LDA": -10.9, "PBE0": -10.4, "ωB97M-V": -10.3, "Hartree–Fock": -9.8, "MP2": -10.2, "CCSD(T)": -10.3}, {"member": "Zn", "r²SCAN": -8.1, "LDA": -8.7, "PBE0": -8.1, "ωB97M-V": -8.0, "Hartree–Fock": -7.6, "MP2": -7.9, "CCSD(T)": -7.9}, {"member": "Ga", "r²SCAN": -7.1, "LDA": -7.6, "PBE0": -7.0, "ωB97M-V": -6.9, "Hartree–Fock": -6.4, "MP2": -7.1, "CCSD(T)": -6.9}, {"member": "Ge", "r²SCAN": -6.6, "LDA": -7.2, "PBE0": -6.6, "ωB97M-V": -6.5, "Hartree–Fock": -5.9, "MP2": -6.6, "CCSD(T)": -6.5}, {"member": "As", "r²SCAN": -6.4, "LDA": -6.9, "PBE0": -6.4, "ωB97M-V": -6.3, "Hartree–Fock": -5.8, "MP2": -6.4, "CCSD(T)": -6.3}, {"member": "Se", "r²SCAN": -6.4, "LDA": -6.9, "PBE0": -6.4, "ωB97M-V": -6.3, "Hartree–Fock": -5.9, "MP2": -6.4, "CCSD(T)": -6.3}, {"member": "Br", "r²SCAN": -6.3, "LDA": -6.8, "PBE0": -6.3, "ωB97M-V": -6.2, "Hartree–Fock": -5.9, "MP2": -6.4, "CCSD(T)": -6.3}, {"member": "Kr", "r²SCAN": -5.0, "LDA": -5.6, "PBE0": -5.1, "ωB97M-V": -5.0, "Hartree–Fock": -4.7, "MP2": -5.1, "CCSD(T)": -5.0}, {"member": "Rb", "r²SCAN": -5.2, "LDA": -5.7, "PBE0": -5.3, "ωB97M-V": -5.2, "Hartree–Fock": -4.7, "MP2": -5.2, "CCSD(T)": -5.2}, {"member": "Sr", "r²SCAN": -5.6, "LDA": -6.0, "PBE0": -5.6, "ωB97M-V": -5.5, "Hartree–Fock": -5.1, "MP2": -5.5, "CCSD(T)": -5.5}, {"member": "Y", "r²SCAN": -6.5, "LDA": -6.9, "PBE0": -6.5, "ωB97M-V": -6.4, "Hartree–Fock": -6.1, "MP2": -6.4, "CCSD(T)": -6.3}, {"member": "Zr", "r²SCAN": -7.4, "LDA": -8.0, "PBE0": -7.5, "ωB97M-V": -7.4, "Hartree–Fock": -7.0, "MP2": -7.5, "CCSD(T)": -7.3}, {"member": "Nb", "r²SCAN": -8.1, "LDA": -8.6, "PBE0": -8.2, "ωB97M-V": -8.1, "Hartree–Fock": -7.6, "MP2": -8.2, "CCSD(T)": -8.1}, {"member": "Mo", "r²SCAN": -8.5, "LDA": -9.2, "PBE0": -8.7, "ωB97M-V": -8.7, "Hartree–Fock": -8.0, "MP2": -8.7, "CCSD(T)": -8.6}, {"member": "Tc", "r²SCAN": -9.2, "LDA": -9.9, "PBE0": -9.3, "ωB97M-V": -9.3, "Hartree–Fock": -8.6, "MP2": -9.3, "CCSD(T)": -9.2}, {"member": "Ru", "r²SCAN": -8.9, "LDA": -9.6, "PBE0": -9.0, "ωB97M-V": -9.0, "Hartree–Fock": -8.5, "MP2": -9.1, "CCSD(T)": -9.0}, {"member": "Rh", "r²SCAN": -8.2, "LDA": -8.9, "PBE0": -8.3, "ωB97M-V": -8.2, "Hartree–Fock": -7.6, "MP2": -8.4, "CCSD(T)": -8.2}, {"member": "Cd", "r²SCAN": -4.1, "LDA": -4.7, "PBE0": -4.2, "ωB97M-V": -4.0, "Hartree–Fock": -3.6, "MP2": -4.0, "CCSD(T)": -4.0}, {"member": "In", "r²SCAN": -3.3, "LDA": -3.9, "PBE0": -3.3, "ωB97M-V": -3.1, "Hartree–Fock": -2.6, "MP2": -3.2, "CCSD(T)": -3.1}, {"member": "Sn", "r²SCAN": -2.5, "LDA": -3.1, "PBE0": -2.5, "ωB97M-V": -2.3, "Hartree–Fock": -1.7, "MP2": -2.4, "CCSD(T)": -2.3}, {"member": "Sb", "r²SCAN": -1.9, "LDA": -2.6, "PBE0": -2.0, "ωB97M-V": -1.9, "Hartree–Fock": -1.2, "MP2": -1.9, "CCSD(T)": -1.8}, {"member": "Te", "r²SCAN": -2.0, "LDA": -2.7, "PBE0": -2.1, "ωB97M-V": -2.0, "Hartree–Fock": -1.3, "MP2": -2.1, "CCSD(T)": -1.9}, {"member": "I", "r²SCAN": -2.3, "LDA": -2.9, "PBE0": -2.3, "ωB97M-V": -2.2, "Hartree–Fock": -1.6, "MP2": -2.3, "CCSD(T)": -2.2}, {"member": "Xe", "r²SCAN": -1.5, "LDA": -2.1, "PBE0": -1.5, "ωB97M-V": -1.4, "Hartree–Fock": -0.9, "MP2": -1.4, "CCSD(T)": -1.4}, {"member": "Cs", "r²SCAN": -2.3, "LDA": -2.9, "PBE0": -2.4, "ωB97M-V": -2.3, "Hartree–Fock": -1.5, "MP2": -2.2, "CCSD(T)": -2.1}, {"member": "Ba", "r²SCAN": -3.5, "LDA": -4.1, "PBE0": -3.5, "ωB97M-V": -3.4, "Hartree–Fock": -2.6, "MP2": -3.3, "CCSD(T)": -3.2}, {"member": "La", "r²SCAN": -5.2, "LDA": -5.8, "PBE0": -5.2, "ωB97M-V": -5.1, "Hartree–Fock": -4.2, "MP2": -5.0, "CCSD(T)": -4.9}, {"member": "Lu", "r²SCAN": -12.6, "LDA": -13.0, "PBE0": -12.5, "ωB97M-V": -12.3, "Hartree–Fock": -12.0, "MP2": -12.9, "CCSD(T)": -12.5}, {"member": "Hf", "r²SCAN": -12.4, "LDA": -12.9, "PBE0": -12.4, "ωB97M-V": -12.2, "Hartree–Fock": -11.9, "MP2": -12.7, "CCSD(T)": -12.4}, {"member": "Ta", "r²SCAN": -12.3, "LDA": -12.8, "PBE0": -12.3, "ωB97M-V": -12.2, "Hartree–Fock": -11.9, "MP2": -12.6, "CCSD(T)": -12.4}, {"member": "W", "r²SCAN": -12.2, "LDA": -12.7, "PBE0": -12.2, "ωB97M-V": -12.2, "Hartree–Fock": -11.6, "MP2": -12.5, "CCSD(T)": -12.4}, {"member": "Re", "r²SCAN": -12.3, "LDA": -12.8, "PBE0": -12.3, "ωB97M-V": -12.2, "Hartree–Fock": -11.6, "MP2": -12.5, "CCSD(T)": -12.3}, {"member": "Os", "r²SCAN": -11.9, "LDA": -12.5, "PBE0": -12.0, "ωB97M-V": -11.9, "Hartree–Fock": -11.4, "MP2": -12.1, "CCSD(T)": -12.0}, {"member": "Ir", "r²SCAN": -11.2, "LDA": -11.7, "PBE0": -11.2, "ωB97M-V": -11.1, "Hartree–Fock": -10.6, "MP2": -11.4, "CCSD(T)": -11.2}, {"member": "Pt", "r²SCAN": -10.0, "LDA": -10.6, "PBE0": -10.0, "ωB97M-V": -10.0, "Hartree–Fock": -9.4, "MP2": -9.9, "CCSD(T)": -9.9}, {"member": "Au", "r²SCAN": -8.6, "LDA": -9.2, "PBE0": -8.6, "ωB97M-V": -8.6, "Hartree–Fock": -8.0, "MP2": -8.6, "CCSD(T)": -8.5}, {"member": "Hg", "r²SCAN": -6.7, "LDA": -7.3, "PBE0": -6.8, "ωB97M-V": -6.7, "Hartree–Fock": -6.3, "MP2": -6.6, "CCSD(T)": -6.5}, {"member": "Tl", "r²SCAN": -5.9, "LDA": -6.4, "PBE0": -5.9, "ωB97M-V": -5.8, "Hartree–Fock": -5.3, "MP2": -5.7, "CCSD(T)": -5.6}, {"member": "Pb", "r²SCAN": -5.1, "LDA": -5.7, "PBE0": -5.2, "ωB97M-V": -5.0, "Hartree–Fock": -4.5, "MP2": -5.1, "CCSD(T)": -5.0}, {"member": "Bi", "r²SCAN": -4.3, "LDA": -5.0, "PBE0": -4.4, "ωB97M-V": -4.3, "Hartree–Fock": -3.6, "MP2": -4.3, "CCSD(T)": -4.2}], "agreement": {"margin": 0.5, "all methods but Hartree–Fock": {"on_each_member's_sign": {"agree": 63, "disagree": 1, "too_close_to_tell": 2}, "on_each_pair's_order": {"agree": 1951, "disagree": 0, "too_close_to_tell": 194}}, "all methods": {"on_each_member's_sign": {"agree": 62, "disagree": 1, "too_close_to_tell": 3}, "on_each_pair's_order": {"agree": 1926, "disagree": 0, "too_close_to_tell": 219}}, "LDA against r²SCAN": {"on_each_member's_sign": {"agree": 63, "disagree": 0, "too_close_to_tell": 3}, "on_each_pair's_order": {"agree": 1966, "disagree": 0, "too_close_to_tell": 179}, "mean_difference": -0.6, "mean_absolute_difference_as_percent_of_the_mean_size": 8.9, "mean_absolute_difference_in_changes_between_members_as_percent_of_their_mean_size": 3.4}, "PBE0 against r²SCAN": {"on_each_member's_sign": {"agree": 64, "disagree": 0, "too_close_to_tell": 2}, "on_each_pair's_order": {"agree": 1975, "disagree": 0, "too_close_to_tell": 170}, "mean_difference": -0.0364, "mean_absolute_difference_as_percent_of_the_mean_size": 0.8, "mean_absolute_difference_in_changes_between_members_as_percent_of_their_mean_size": 1.8}, "ωB97M-V against r²SCAN": {"on_each_member's_sign": {"agree": 64, "disagree": 0, "too_close_to_tell": 2}, "on_each_pair's_order": {"agree": 1974, "disagree": 0, "too_close_to_tell": 171}, "mean_difference": 0.0636, "mean_absolute_difference_as_percent_of_the_mean_size": 1.2, "mean_absolute_difference_in_changes_between_members_as_percent_of_their_mean_size": 2.3}, "MP2 against r²SCAN": {"on_each_member's_sign": {"agree": 64, "disagree": 0, "too_close_to_tell": 2}, "on_each_pair's_order": {"agree": 1972, "disagree": 0, "too_close_to_tell": 173}, "mean_difference": -0.0167, "mean_absolute_difference_as_percent_of_the_mean_size": 1.6, "mean_absolute_difference_in_changes_between_members_as_percent_of_their_mean_size": 3.9}, "CCSD(T) against r²SCAN": {"on_each_member's_sign": {"agree": 64, "disagree": 0, "too_close_to_tell": 2}, "on_each_pair's_order": {"agree": 1971, "disagree": 0, "too_close_to_tell": 174}, "mean_difference": 0.0955, "mean_absolute_difference_as_percent_of_the_mean_size": 1.8, "mean_absolute_difference_in_changes_between_members_as_percent_of_their_mean_size": 3.1}, "Hartree–Fock against r²SCAN": {"on_each_member's_sign": {"agree": 63, "disagree": 0, "too_close_to_tell": 3}, "on_each_pair's_order": {"agree": 1947, "disagree": 0, "too_close_to_tell": 198}, "mean_difference": 0.598, "mean_absolute_difference_as_percent_of_the_mean_size": 8.8, "mean_absolute_difference_in_changes_between_members_as_percent_of_their_mean_size": 6.3}}}, {"quantity": "the closest approach at 1000 eV, in Å", "methods_and_checks": [{"for": ["H", "He", "Li", "Be", "B", "C", "O", "F", "Ne", "Na", "Mg", "Al", "Si", "S", "Cl", "Ar", "K", "Ca", "Sc", "Ti", "V", "Cr", "Mn", "Fe", "Co", "Ni", "Cu", "Zn", "Ga", "Ge", "As", "Se", "Br", "Kr", "Rb", "Sr", "Y", "Zr", "Nb", "Mo", "Ru", "Rh", "Cd", "In", "Sn", "Sb", "Te", "I", "Xe", "Cs", "Ba", "La", "Lu", "Hf", "Ta", "W", "Re", "Os", "Ir", "Pt", "Au", "Hg", "Tl", "Pb", "Bi"], "about": "All-electron calculations in PySCF, spin-unrestricted, with scalar relativity (spin-free X2C), Gaussian nuclei, density fitting and no spin–orbit coupling. The basis is Dyall's uncontracted all-electron triple-zeta one, to which we added even-tempered diffuse functions, and d and f functions in its gaps. It has no counterpoise correction. Of the functionals, r²SCAN is the main one, and only ωB97M-V has a term for dispersion. At each distance r²SCAN searched the spins and the numbers of filled σ, π, δ and φ orbitals, in the like double-zeta basis, with real orbitals and the symmetry C2v. It moved one electron at a time, tried the neighbouring distances' configurations and orbitals, and tried opposite spins on the two atoms. The other methods ranked up to twelve of its configurations within 2 eV of its lowest, in that basis. Its own lowest few and each of theirs were then run in the triple-zeta basis, where each method gives its lowest. They all start from r²SCAN's orbitals, so they can miss a state that it puts higher or lacks, as where Hartree–Fock would part the two spins further, or slide into another of the same symmetry. No solution's stability was tested, so one may be a saddle point, and too high. For each free atom, up to eight within 2 eV were run in every method. A d-block atom was also run from every high-spin filling of its s and d orbitals, and of their hybrids. Under about 100 eV, Hartree–Fock then made a like search of its own for the pair, and gives the lower of its two results. MP2 and CCSD(T) weren't run on that search's states. The turning point of a head-on collision with that energy in the centre-of-mass frame, by interpolating each method's energies. MP2 and CCSD(T) freeze the inner shells of heavy pairs. Hartree–Fock has no correlation, so it's also tallied apart. Pairs of noble gases missed our check against 26 curves of 14 pairs, which were fitted to the scattering of fast beams between 1954 and 1974, and mostly come from one review (Leonas, Sov. Phys. Usp. 15, 266 (1973)). At the middles of those curves, from 0.4 to 78 eV, r²SCAN's closest approach is off by a mean 5.4% (the mark was 5%, the signed mean is +3.7% and the worst 13%), CCSD(T)'s by 5.4% and the ZBL formula's by 9.7%. In its changes between pairs, of a mean 0.61 Å, r²SCAN is off by 21% (the mark was a third), with the right sign in 219 of the 222 over 0.1 Å. Other pairs are unchecked."}, {"for": ["Tc"], "about": "All-electron calculations in PySCF, spin-unrestricted, with scalar relativity (spin-free X2C), Gaussian nuclei, density fitting and no spin–orbit coupling. The basis is Dyall's uncontracted all-electron triple-zeta one, to which we added even-tempered diffuse functions, and d and f functions in its gaps. It has no counterpoise correction. Of the functionals, r²SCAN is the main one, and only ωB97M-V has a term for dispersion. At each distance r²SCAN searched the spins and the numbers of filled σ, π, δ and φ orbitals, in the like double-zeta basis, with real orbitals and the symmetry C2v. It moved one electron at a time, tried the neighbouring distances' configurations and orbitals, and tried opposite spins on the two atoms. The other methods ranked up to twelve of its configurations within 2 eV of its lowest, in that basis. Its own lowest few and each of theirs were then run in the triple-zeta basis, where each method gives its lowest. They all start from r²SCAN's orbitals, so they can miss a state that it puts higher or lacks, as where Hartree–Fock would part the two spins further, or slide into another of the same symmetry. No solution's stability was tested, so one may be a saddle point, and too high. For each free atom, up to eight within 2 eV were run in every method. A d-block atom was also run from every high-spin filling of its s and d orbitals, and of their hybrids. Under about 100 eV, Hartree–Fock then made a like search of its own for the pair, and gives the lower of its two results. MP2 and CCSD(T) weren't run on that search's states. Since r²SCAN doesn't keep Tc's d⁵s², every method, with MP2 and CCSD(T), was also run under about 15 eV from the free atoms' Hartree–Fock orbitals, with Tc in that state and any spins opposed, and gives its lowest result. The turning point of a head-on collision with that energy in the centre-of-mass frame, by interpolating each method's energies. MP2 and CCSD(T) freeze the inner shells of heavy pairs. Hartree–Fock has no correlation, so it's also tallied apart. Pairs of noble gases missed our check against 26 curves of 14 pairs, which were fitted to the scattering of fast beams between 1954 and 1974, and mostly come from one review (Leonas, Sov. Phys. Usp. 15, 266 (1973)). At the middles of those curves, from 0.4 to 78 eV, r²SCAN's closest approach is off by a mean 5.4% (the mark was 5%, the signed mean is +3.7% and the worst 13%), CCSD(T)'s by 5.4% and the ZBL formula's by 9.7%. In its changes between pairs, of a mean 0.61 Å, r²SCAN is off by 21% (the mark was a third), with the right sign in 219 of the 222 over 0.1 Å. Other pairs are unchecked."}], "members": [{"member": "H", "r²SCAN": 0.082, "LDA": 0.082, "PBE0": 0.082, "ωB97M-V": 0.082, "Hartree–Fock": 0.082, "MP2": 0.082, "CCSD(T)": 0.082}, {"member": "He", "r²SCAN": 0.131, "LDA": 0.131, "PBE0": 0.131, "ωB97M-V": 0.131, "Hartree–Fock": 0.131, "MP2": 0.131, "CCSD(T)": 0.131}, {"member": "Li", "r²SCAN": 0.164, "LDA": 0.164, "PBE0": 0.164, "ωB97M-V": 0.164, "Hartree–Fock": 0.164, "MP2": 0.164, "CCSD(T)": 0.164}, {"member": "Be", "r²SCAN": 0.189, "LDA": 0.189, "PBE0": 0.189, "ωB97M-V": 0.189, "Hartree–Fock": 0.19, "MP2": 0.189, "CCSD(T)": 0.189}, {"member": "B", "r²SCAN": 0.21, "LDA": 0.21, "PBE0": 0.21, "ωB97M-V": 0.21, "Hartree–Fock": 0.21, "MP2": 0.21, "CCSD(T)": 0.21}, {"member": "C", "r²SCAN": 0.229, "LDA": 0.229, "PBE0": 0.229, "ωB97M-V": 0.229, "Hartree–Fock": 0.229, "MP2": 0.229, "CCSD(T)": 0.229}, {"member": "O", "r²SCAN": 0.265, "LDA": 0.265, "PBE0": 0.265, "ωB97M-V": 0.265, "Hartree–Fock": 0.266, "MP2": 0.265, "CCSD(T)": 0.265}, {"member": "F", "r²SCAN": 0.28, "LDA": 0.28, "PBE0": 0.28, "ωB97M-V": 0.28, "Hartree–Fock": 0.28, "MP2": 0.28, "CCSD(T)": 0.28}, {"member": "Ne", "r²SCAN": 0.295, "LDA": 0.294, "PBE0": 0.295, "ωB97M-V": 0.295, "Hartree–Fock": 0.295, "MP2": 0.295, "CCSD(T)": 0.295}, {"member": "Na", "r²SCAN": 0.306, "LDA": 0.305, "PBE0": 0.306, "ωB97M-V": 0.306, "Hartree–Fock": 0.306, "MP2": 0.306, "CCSD(T)": 0.306}, {"member": "Mg", "r²SCAN": 0.315, "LDA": 0.314, "PBE0": 0.315, "ωB97M-V": 0.315, "Hartree–Fock": 0.316, "MP2": 0.315, "CCSD(T)": 0.315}, {"member": "Al", "r²SCAN": 0.323, "LDA": 0.322, "PBE0": 0.323, "ωB97M-V": 0.323, "Hartree–Fock": 0.323, "MP2": 0.323, "CCSD(T)": 0.323}, {"member": "Si", "r²SCAN": 0.33, "LDA": 0.329, "PBE0": 0.329, "ωB97M-V": 0.33, "Hartree–Fock": 0.33, "MP2": 0.33, "CCSD(T)": 0.33}, {"member": "S", "r²SCAN": 0.343, "LDA": 0.342, "PBE0": 0.343, "ωB97M-V": 0.343, "Hartree–Fock": 0.344, "MP2": 0.343, "CCSD(T)": 0.343}, {"member": "Cl", "r²SCAN": 0.351, "LDA": 0.35, "PBE0": 0.351, "ωB97M-V": 0.351, "Hartree–Fock": 0.351, "MP2": 0.351, "CCSD(T)": 0.351}, {"member": "Ar", "r²SCAN": 0.359, "LDA": 0.358, "PBE0": 0.359, "ωB97M-V": 0.359, "Hartree–Fock": 0.36, "MP2": 0.359, "CCSD(T)": 0.359}, {"member": "K", "r²SCAN": 0.366, "LDA": 0.365, "PBE0": 0.366, "ωB97M-V": 0.366, "Hartree–Fock": 0.367, "MP2": 0.366, "CCSD(T)": 0.366}, {"member": "Ca", "r²SCAN": 0.372, "LDA": 0.37, "PBE0": 0.372, "ωB97M-V": 0.372, "Hartree–Fock": 0.373, "MP2": 0.372, "CCSD(T)": 0.372}, {"member": "Sc", "r²SCAN": 0.376, "LDA": 0.375, "PBE0": 0.376, "ωB97M-V": 0.376, "Hartree–Fock": 0.377, "MP2": 0.376, "CCSD(T)": 0.376}, {"member": "Ti", "r²SCAN": 0.38, "LDA": 0.379, "PBE0": 0.38, "ωB97M-V": 0.38, "Hartree–Fock": 0.381, "MP2": 0.38, "CCSD(T)": 0.38}, {"member": "V", "r²SCAN": 0.383, "LDA": 0.382, "PBE0": 0.383, "ωB97M-V": 0.383, "Hartree–Fock": 0.384, "MP2": 0.383, "CCSD(T)": 0.383}, {"member": "Cr", "r²SCAN": 0.387, "LDA": 0.386, "PBE0": 0.387, "ωB97M-V": 0.387, "Hartree–Fock": 0.387, "MP2": 0.387, "CCSD(T)": 0.387}, {"member": "Mn", "r²SCAN": 0.39, "LDA": 0.389, "PBE0": 0.39, "ωB97M-V": 0.39, "Hartree–Fock": 0.39, "MP2": 0.39, "CCSD(T)": 0.39}, {"member": "Fe", "r²SCAN": 0.392, "LDA": 0.391, "PBE0": 0.392, "ωB97M-V": 0.392, "Hartree–Fock": 0.392, "MP2": 0.392, "CCSD(T)": 0.392}, {"member": "Co", "r²SCAN": 0.393, "LDA": 0.393, "PBE0": 0.393, "ωB97M-V": 0.393, "Hartree–Fock": 0.394, "MP2": 0.393, "CCSD(T)": 0.393}, {"member": "Ni", "r²SCAN": 0.396, "LDA": 0.395, "PBE0": 0.395, "ωB97M-V": 0.396, "Hartree–Fock": 0.396, "MP2": 0.396, "CCSD(T)": 0.396}, {"member": "Cu", "r²SCAN": 0.399, "LDA": 0.398, "PBE0": 0.398, "ωB97M-V": 0.399, "Hartree–Fock": 0.398, "MP2": 0.399, "CCSD(T)": 0.399}, {"member": "Zn", "r²SCAN": 0.403, "LDA": 0.402, "PBE0": 0.403, "ωB97M-V": 0.403, "Hartree–Fock": 0.403, "MP2": 0.403, "CCSD(T)": 0.403}, {"member": "Ga", "r²SCAN": 0.408, "LDA": 0.407, "PBE0": 0.408, "ωB97M-V": 0.408, "Hartree–Fock": 0.408, "MP2": 0.408, "CCSD(T)": 0.408}, {"member": "Ge", "r²SCAN": 0.414, "LDA": 0.413, "PBE0": 0.413, "ωB97M-V": 0.414, "Hartree–Fock": 0.414, "MP2": 0.414, "CCSD(T)": 0.414}, {"member": "As", "r²SCAN": 0.419, "LDA": 0.418, "PBE0": 0.419, "ωB97M-V": 0.419, "Hartree–Fock": 0.42, "MP2": 0.419, "CCSD(T)": 0.419}, {"member": "Se", "r²SCAN": 0.424, "LDA": 0.424, "PBE0": 0.424, "ωB97M-V": 0.425, "Hartree–Fock": 0.425, "MP2": 0.425, "CCSD(T)": 0.425}, {"member": "Br", "r²SCAN": 0.43, "LDA": 0.429, "PBE0": 0.43, "ωB97M-V": 0.43, "Hartree–Fock": 0.43, "MP2": 0.43, "CCSD(T)": 0.43}, {"member": "Kr", "r²SCAN": 0.435, "LDA": 0.434, "PBE0": 0.435, "ωB97M-V": 0.435, "Hartree–Fock": 0.436, "MP2": 0.435, "CCSD(T)": 0.435}, {"member": "Rb", "r²SCAN": 0.44, "LDA": 0.439, "PBE0": 0.44, "ωB97M-V": 0.44, "Hartree–Fock": 0.44, "MP2": 0.44, "CCSD(T)": 0.44}, {"member": "Sr", "r²SCAN": 0.444, "LDA": 0.443, "PBE0": 0.444, "ωB97M-V": 0.444, "Hartree–Fock": 0.444, "MP2": 0.444, "CCSD(T)": 0.444}, {"member": "Y", "r²SCAN": 0.447, "LDA": 0.446, "PBE0": 0.447, "ωB97M-V": 0.447, "Hartree–Fock": 0.447, "MP2": 0.447, "CCSD(T)": 0.447}, {"member": "Zr", "r²SCAN": 0.449, "LDA": 0.448, "PBE0": 0.449, "ωB97M-V": 0.45, "Hartree–Fock": 0.45, "MP2": 0.45, "CCSD(T)": 0.45}, {"member": "Nb", "r²SCAN": 0.452, "LDA": 0.451, "PBE0": 0.452, "ωB97M-V": 0.452, "Hartree–Fock": 0.453, "MP2": 0.452, "CCSD(T)": 0.452}, {"member": "Mo", "r²SCAN": 0.455, "LDA": 0.454, "PBE0": 0.455, "ωB97M-V": 0.455, "Hartree–Fock": 0.456, "MP2": 0.455, "CCSD(T)": 0.455}, {"member": "Tc", "r²SCAN": 0.458, "LDA": 0.457, "PBE0": 0.458, "ωB97M-V": 0.458, "Hartree–Fock": 0.459, "MP2": 0.458, "CCSD(T)": 0.458}, {"member": "Ru", "r²SCAN": 0.461, "LDA": 0.46, "PBE0": 0.461, "ωB97M-V": 0.461, "Hartree–Fock": 0.462, "MP2": 0.461, "CCSD(T)": 0.461}, {"member": "Rh", "r²SCAN": 0.465, "LDA": 0.464, "PBE0": 0.465, "ωB97M-V": 0.465, "Hartree–Fock": 0.465, "MP2": 0.465, "CCSD(T)": 0.465}, {"member": "Cd", "r²SCAN": 0.477, "LDA": 0.476, "PBE0": 0.476, "ωB97M-V": 0.477, "Hartree–Fock": 0.477, "MP2": 0.477, "CCSD(T)": 0.477}, {"member": "In", "r²SCAN": 0.48, "LDA": 0.479, "PBE0": 0.48, "ωB97M-V": 0.48, "Hartree–Fock": 0.481, "MP2": 0.48, "CCSD(T)": 0.48}, {"member": "Sn", "r²SCAN": 0.483, "LDA": 0.482, "PBE0": 0.483, "ωB97M-V": 0.483, "Hartree–Fock": 0.484, "MP2": 0.483, "CCSD(T)": 0.483}, {"member": "Sb", "r²SCAN": 0.485, "LDA": 0.484, "PBE0": 0.485, "ωB97M-V": 0.486, "Hartree–Fock": 0.487, "MP2": 0.486, "CCSD(T)": 0.486}, {"member": "Te", "r²SCAN": 0.487, "LDA": 0.486, "PBE0": 0.487, "ωB97M-V": 0.487, "Hartree–Fock": 0.488, "MP2": 0.487, "CCSD(T)": 0.488}, {"member": "I", "r²SCAN": 0.489, "LDA": 0.488, "PBE0": 0.489, "ωB97M-V": 0.489, "Hartree–Fock": 0.49, "MP2": 0.489, "CCSD(T)": 0.489}, {"member": "Xe", "r²SCAN": 0.492, "LDA": 0.49, "PBE0": 0.491, "ωB97M-V": 0.492, "Hartree–Fock": 0.493, "MP2": 0.492, "CCSD(T)": 0.492}, {"member": "Cs", "r²SCAN": 0.493, "LDA": 0.492, "PBE0": 0.493, "ωB97M-V": 0.493, "Hartree–Fock": 0.494, "MP2": 0.493, "CCSD(T)": 0.493}, {"member": "Ba", "r²SCAN": 0.493, "LDA": 0.492, "PBE0": 0.493, "ωB97M-V": 0.493, "Hartree–Fock": 0.494, "MP2": 0.494, "CCSD(T)": 0.494}, {"member": "La", "r²SCAN": 0.491, "LDA": 0.49, "PBE0": 0.491, "ωB97M-V": 0.492, "Hartree–Fock": 0.493, "MP2": 0.492, "CCSD(T)": 0.492}, {"member": "Lu", "r²SCAN": 0.488, "LDA": 0.487, "PBE0": 0.488, "ωB97M-V": 0.488, "Hartree–Fock": 0.488, "MP2": 0.488, "CCSD(T)": 0.488}, {"member": "Hf", "r²SCAN": 0.49, "LDA": 0.489, "PBE0": 0.49, "ωB97M-V": 0.49, "Hartree–Fock": 0.49, "MP2": 0.49, "CCSD(T)": 0.49}, {"member": "Ta", "r²SCAN": 0.492, "LDA": 0.491, "PBE0": 0.492, "ωB97M-V": 0.492, "Hartree–Fock": 0.493, "MP2": 0.491, "CCSD(T)": 0.492}, {"member": "W", "r²SCAN": 0.495, "LDA": 0.494, "PBE0": 0.495, "ωB97M-V": 0.495, "Hartree–Fock": 0.495, "MP2": 0.494, "CCSD(T)": 0.494}, {"member": "Re", "r²SCAN": 0.497, "LDA": 0.497, "PBE0": 0.497, "ωB97M-V": 0.498, "Hartree–Fock": 0.498, "MP2": 0.497, "CCSD(T)": 0.497}, {"member": "Os", "r²SCAN": 0.5, "LDA": 0.499, "PBE0": 0.5, "ωB97M-V": 0.5, "Hartree–Fock": 0.501}, {"member": "Ir", "r²SCAN": 0.503, "LDA": 0.503, "PBE0": 0.503, "ωB97M-V": 0.504, "Hartree–Fock": 0.504, "MP2": 0.503, "CCSD(T)": 0.503}, {"member": "Pt", "r²SCAN": 0.507, "LDA": 0.506, "PBE0": 0.507, "ωB97M-V": 0.507, "Hartree–Fock": 0.507, "MP2": 0.507, "CCSD(T)": 0.507}, {"member": "Au", "r²SCAN": 0.511, "LDA": 0.51, "PBE0": 0.511, "ωB97M-V": 0.511, "Hartree–Fock": 0.511, "MP2": 0.511, "CCSD(T)": 0.511}, {"member": "Hg", "r²SCAN": 0.516, "LDA": 0.515, "PBE0": 0.516, "ωB97M-V": 0.516, "Hartree–Fock": 0.516, "MP2": 0.516, "CCSD(T)": 0.516}, {"member": "Tl", "r²SCAN": 0.52, "LDA": 0.519, "PBE0": 0.52, "ωB97M-V": 0.52, "Hartree–Fock": 0.521, "MP2": 0.521, "CCSD(T)": 0.521}, {"member": "Pb", "r²SCAN": 0.524, "LDA": 0.523, "PBE0": 0.524, "ωB97M-V": 0.524, "Hartree–Fock": 0.525, "MP2": 0.524, "CCSD(T)": 0.524}, {"member": "Bi", "r²SCAN": 0.527, "LDA": 0.526, "PBE0": 0.527, "ωB97M-V": 0.527, "Hartree–Fock": 0.528, "MP2": 0.527, "CCSD(T)": 0.527}], "agreement": {"margin": 0.005, "all methods but Hartree–Fock": {"on_each_member's_sign": {"agree": 66, "disagree": 0}, "on_each_pair's_order": {"agree": 2043, "disagree": 0, "too_close_to_tell": 102}}, "all methods": {"on_each_member's_sign": {"agree": 66, "disagree": 0}, "on_each_pair's_order": {"agree": 2043, "disagree": 0, "too_close_to_tell": 102}}, "LDA against r²SCAN": {"on_each_member's_sign": {"agree": 66, "disagree": 0}, "on_each_pair's_order": {"agree": 2050, "disagree": 0, "too_close_to_tell": 95}, "mean_difference": -0.000848, "mean_absolute_difference_as_percent_of_the_mean_size": 0.2, "mean_absolute_difference_in_changes_between_members_as_percent_of_their_mean_size": 0.3}, "PBE0 against r²SCAN": {"on_each_member's_sign": {"agree": 66, "disagree": 0}, "on_each_pair's_order": {"agree": 2050, "disagree": 0, "too_close_to_tell": 95}, "mean_difference": -9.09e-05, "mean_absolute_difference_as_percent_of_the_mean_size": 0.0, "mean_absolute_difference_in_changes_between_members_as_percent_of_their_mean_size": 0.2}, "ωB97M-V against r²SCAN": {"on_each_member's_sign": {"agree": 66, "disagree": 0}, "on_each_pair's_order": {"agree": 2051, "disagree": 0, "too_close_to_tell": 94}, "mean_difference": 9.09e-05, "mean_absolute_difference_as_percent_of_the_mean_size": 0.0, "mean_absolute_difference_in_changes_between_members_as_percent_of_their_mean_size": 0.2}, "MP2 against r²SCAN": {"on_each_member's_sign": {"agree": 65, "disagree": 0}, "on_each_pair's_order": {"agree": 1986, "disagree": 0, "too_close_to_tell": 94}, "mean_difference": 6.15e-05, "mean_absolute_difference_as_percent_of_the_mean_size": 0.0, "mean_absolute_difference_in_changes_between_members_as_percent_of_their_mean_size": 0.2}, "CCSD(T) against r²SCAN": {"on_each_member's_sign": {"agree": 65, "disagree": 0}, "on_each_pair's_order": {"agree": 1986, "disagree": 0, "too_close_to_tell": 94}, "mean_difference": 9.23e-05, "mean_absolute_difference_as_percent_of_the_mean_size": 0.0, "mean_absolute_difference_in_changes_between_members_as_percent_of_their_mean_size": 0.2}, "Hartree–Fock against r²SCAN": {"on_each_member's_sign": {"agree": 66, "disagree": 0}, "on_each_pair's_order": {"agree": 2049, "disagree": 0, "too_close_to_tell": 96}, "mean_difference": 0.000545, "mean_absolute_difference_as_percent_of_the_mean_size": 0.1, "mean_absolute_difference_in_changes_between_members_as_percent_of_their_mean_size": 0.5}}}]}